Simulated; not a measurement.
{"formula": "NaAtBr2", "space_group": "R-3m", "property": "effective masses", "method": {"name": "r²SCAN+rVV10 without spin–orbit coupling or phonons, as the bare bands' conductivity masses, averaged over each edge's carriers at 300 K", "program": "The DFT code and BoltzTraP2 26.3.1", "known_error": "Without spin–orbit coupling, masses in compounds of Tl, Pb, Bi, Po or At can be far off, and in our tests on two lead chalcogenides were about four times the measured ones or more."}, "notes": ["A carrier's mass is the harmonic mean over directions.", "The distance to the next band is the least at one k-point, among the states within 0.1 eV of the edge.", "Spin–orbit coupling on its heavy atoms can change the masses markedly.", "Spin–orbit coupling splits a degenerate valence top, and can make the holes' density-of-states mass lighter.", "Coordinates of k are in the reciprocal axes of the conventional cell.", "The remaining notes are on the crystal's structure and ground state.", "Nearly all the compounds of At from which the hull is built are copies of like elements' compounds, so a missing competing phase is likelier than usual.", "Spin–orbit coupling, left out unless a result names it, is strong in At. In our r²SCAN tests it raised four astatides' formation energies by 0.2 eV per At atom, lowered KAtF₄'s by as much, and narrowed the astatides' gaps by up to 0.9 eV.", "The ground state's two gaps alone don't show whether spin–orbit coupling has inverted the bands.", "With spin–orbit coupling a gap in r²SCAN+rVV10 is usually too narrow, unless the bands are inverted, so it needn't be nearer the real one than the gap without."], "caution": "The crystal's structure or ground state is in some doubt; see the notes after the results.", "values": {"electron_mass_mₑ": 0.43, "electron_masses_by_direction_mₑ": {"in the ab plane": 1.2, "along c": 0.19}, "electron_density_of_states_mass_mₑ": 0.63, "effective_density_of_conduction_states_at_300_K_per_cm3": 1.3e+19, "conduction_bottom_at": "zone-boundary point k = (0, 0, 1.5)", "distance_to_the_next_conduction_band_eV": 3.05, "hole_mass_mₑ": 1.8, "hole_masses_by_direction_mₑ": {"in the ab plane": 1.4, "along c": 4.5}, "hole_density_of_states_mass_mₑ": 3.1, "effective_density_of_valence_states_at_300_K_per_cm3": 1.4e+20, "valence_top_at": "Γ", "distance_to_the_next_valence_band_eV": 0.0}, "structure": {"cell": {"a": 4.455, "c": 25.365}, "sites": [["Na", "3a", 0, 0, 0], ["At", "3b", 0, 0, 0.5], ["Br", "6c", 0, 0, 0.3901]], "relaxed_in": "r²SCAN+rVV10", "starting_structure": "a guess, made by putting other elements into another crystal's structure, with its cell estimated from like compounds, by learned potentials and a fit to DFT's volumes"}, "ground_state": {"method": "r²SCAN+rVV10", "program": "dft", "energy_above_hull_meV_per_atom": 48, "magnetic_order": "none"}, "notes_on_the_results": {"notes": ["Two bands meet at the valence top.", "The remaining notes are on the crystal's structure and ground state.", "At its size, the gap in r²SCAN+rVV10 is typically 20 to 40% too narrow, by our tests, and can be under half the real one."]}, "run_times": {"this_property": ["r²SCAN+rVV10 single point with band energies, 4 runs (4 atoms, 196 k-points): from 14 s (bands at 50 k-points) to 21 s (bands at 244 k-points) on 4 vCPUs, summing to 74 s.", "r²SCAN+rVV10 single point with band energies, 2 runs (4 atoms, 196 k-points, bands at 320 k-points): 10 to 11 s each on 16 vCPUs (AMD EPYC).", "BoltzTraP2, band interpolation and Boltzmann transport (4 atoms, 3 bands, 665 irreducible k-points): 28 s on 4 vCPUs (Intel Xeon).", "Together these used 12 vCPU-minutes."]}}